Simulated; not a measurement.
{"defect": "a vacancy of O", "place": "5.3 Å into the amorphous Al₂O₃ from interface 1, ZnO(11-20) under amorphous Al₂O₃", "stack": "amorphous Al₂O₃ on ZnO(11-20)", "series": ["the O vacancy in a stack of amorphous Al₂O₃ on ZnO(11-20), by its depth at interface 1, ZnO(11-20) under amorphous Al₂O₃"], "model": "The clean cell has 253 atoms and is 11.2 × 10.4 Å in the plane. It repeats 13 Å of ZnO and 12 Å of amorphous Al₂O₃, with no vacuum. The periodic stack has 13 Å of ZnO(11-20), at its own lattice, and 12 Å of amorphous Al₂O₃, with two abrupt interfaces and no hydrogen. The glass was melted and quenched between the crystal's faces, with springs to keep the crystal whole, on the learned potential NEP89, and then annealed on the learned potential PET-MAD, while a restraint kept the layers from polarising along the normal. This one was chosen from 8 that r²SCAN relaxed, by their energies, gaps, built-in fields and odd coordinations. r²SCAN aged it by keeping whichever of 210 local disturbances lowered it without ordering the glass further, and relaxed its atoms and its period. One that lowered it by 0.3 eV, at rough settings, wasn't kept. It is one model of many possible local structures. The disorder of so small a cell leaves a built-in field of about 0.7 V/nm in the film, in HSE06, which shifts its levels with depth.", "method": "Plane-wave PAW DFT in our DFT code, with waves that fade out about a cutoff of 510 eV and end at 561, the one k-point (¼, ¼, ¼) and 0.01 eV of Gaussian smearing. The meta-GGA r²SCAN and the screened hybrid HSE06 each relaxed all the atoms, at a fixed lattice. The learned potential PET-MAD, which knows no charge, relaxed 50 starts near this site and proposed 18 forms. Rough neutral single points, and then the relaxed states' orbitals, suggested which charges could be stable with the Fermi level between about -0.2 and 4.1 eV on HSE06's scale below. No charge past ±4 was tried, nor past ±2 in a cell that differs from the clean one only by an O atom or an added H. r²SCAN relaxed the likeliest forms, and some that were built by rule, with the charge +2, +1 or 0. In each charge that it held, it also relaxed any new form among the lowest two that another learned potential found from those forms and 32 or more distortions. That search had two rounds, whose starts and forms are counted together, repeats included. The second had more and other distortions, and handed up to twice as many forms to r²SCAN. HSE06 relaxed the lowest of them and further starts, with the charge +2, +1 or 0. Each charge's lowest state was then solved again, in every functional, with a free spin and a search for lower electronic states. A charge counts only if it stays at the defect. Its periodic images are removed by this study's own solution of Komsa and Pasquarello's model, with a Gaussian charge and a fitted dipole between layers of calculated permittivity, lined up at the far atoms. As a check, HSE06 relaxed each state again in a cell of twice the area, without that search. A layer's band edges are calculated apart, in the same functional on a k-mesh, and lined up by the potential at its inner atoms. They are the bulk material's, and lack a thin layer's confinement, though a monolayer's are those of the lone sheet. A crystal's have r²SCAN's shift from spin–orbit coupling, which nothing else has, and a glass's lie in the tails of its bands. No energy has vibrations or temperature.", "known_errors": "Against 10 measured levels of dangling bonds at Si and SiC under SiO₂, HSE06 was 0.58 eV off on average (28% of the gap). That failed our check, as it did no better between like cases than predicting no change. On Si its +1/0 levels were on average 0.31 eV too low (28%), and its 0/−1 levels 0.13 eV too high (12%). On SiC those of a C adatom over a second-layer C, which may not be the measured centre, were 2.01 eV too high (62%). Against 46 measured levels of main-group defects in bulk crystals, placed in the middle of such stacks' channels, HSE06 gave a value for 43, and was 0.13 eV off on average (7% of the gap). That missed our marks, but beat predicting no change between like cases. Against 24 measured levels of transition metals placed likewise, HSE06 was 0.18 eV off on average (13% of the gap). That passed our check. Against 9 measured levels in insulators, which are less surely assigned, HSE06 gave a value for 7, and was 0.54 eV off on average (8% of the insulator's calculated gap), mostly too low. That missed our marks, but beat predicting no change between like cases. Against 36 measured valence offsets at insulators, HSE06 was 0.73 eV off on average (36% of their size), mostly too low. That missed our marks, but beat predicting no change between like cases. HSE06's isotropic hyperfine couplings were a median of 22% from 9 measured ones. That missed our marks, but beat predicting no change between like cases. This stack's HSE06 barrier for holes from ZnO into amorphous Al₂O₃, as a mean over its interfaces, is 0.93 eV (85%) under the median of 2 laboratories' measurements. A 4×4 k-mesh moved r²SCAN's formation energies of seven defects by up to 0.03 eV (about 1%) in a stack on Si that is 12 Å wide, and a Si vacancy's by 0.18 eV (about 5%) in one of 11 Å. The search for forms had one round unless the method says two, and it can miss a lower one, above all in a glass. After one round, a harder search put some charge over 0.1 eV lower in r²SCAN in 18 of 70 random defects, by 0.55 eV on average (19% of those formation energies) and up to 1.3. After two, a third round did so in 8 of 50 others, by 0.47 eV on average (23% of those formation energies) and up to 1.0. A state with fewer than two unpaired electrons had our DFT code's light search for lower electronic states, and its standard one lowered none of 180 such states. In 139 defects, VASP's r²SCAN levels on the same structures differed by 0.02 eV on average (0.8% of the first layer's HSE06 gap).", "notes": ["In HSE06's charge +2 the stack has rebonded well beyond the defect, and an atom over 5 Å away has moved by over 1 Å. Its energy and levels include that rearrangement.", "In a cell of twice the area, charge +1 relaxed to other bonds, which is part of its change there.", "In HSE06's charge +2 the atoms that have moved or rebonded reach nearly or right across the cell, so that form may need its own periodic images. ", "No vacancy was annealed. An ionic glass can close up around an ionised one, so charge +2 may reach lower forms, which would raise its levels. In two bulk cells of amorphous IGZO, anneals gained 0.5 to 0.9 eV, though much of that may have been the glass's own ageing.", "The defect may have further levels in its own layer's wider gap, since a charge whose orbital lies in the bands of ZnO can't be kept on it here.", "At a level outside the gap of ZnO, one of the two charges would in time give its carrier to those bands. It stays at the defect here, since this thin cell's gap is wider or its own atoms hold it."], "conventions": "Edges, levels and orbitals count from each functional's own valence edge of ZnO, where that layer comes nearest to the defect. A formation energy has the Fermi level there, and exchanges atoms with O₂ molecules. Atoms keep their numbers in the clean stack. The near atoms' places count from the defect's centre, with z across the layers. Each is at its periodic image nearest that, so a bond may cross the cell's edge. An IAO charge is an atom's charge in our DFT code's intrinsic atomic orbitals. A distortion includes any shift of whole layers against each other, which so small a cell can exaggerate.", "the_site_in_the_clean_stack_in_HSE06": {"atoms": [{"atom": "O215", "bonds_angstrom": ["Al 1.778", "Al 1.807", "Al 2.023"], "bond_angles_degrees": [89.2, 123.5, 147.1], "iao_charge": -0.91}], "distances_between_its_neighbours_angstrom": [2.69, 3.16, 3.65]}, "band_edges_eV": {"HSE06": {"ZnO": {"valence": 0.0, "conduction": 2.52}, "amorphous Al₂O₃": {"valence": -0.08, "conduction": 5.36}}, "HISS": {"ZnO": {"valence": 0.0, "conduction": 3.44}, "amorphous Al₂O₃": {"valence": -0.16, "conduction": 6.35}}, "TASK": {"ZnO": {"valence": 0.0, "conduction": 2.21}, "amorphous Al₂O₃": {"valence": -0.28, "conduction": 5.83}}, "r²SCAN": {"ZnO": {"valence": 0.0, "conduction": 1.24}, "amorphous Al₂O₃": {"valence": -0.18, "conduction": 4.19}}, "G₀W₀ from HSE06, in the bulk crystal, on HSE06's scale, with no like correction to the defect's levels": {"known_error": "G₀W₀'s edges aren't shown to be better than the hybrids'. It has no vertex terms or vibrations, its gap of Si is 1.41 eV, or 26% over the 1.12 measured at room temperature, and a start from r²SCAN made seven crystals' gaps 6 to 15% narrower.", "ZnO": {"valence": -1.18, "conduction": 2.63}}}, "lowest held charges as the Fermi level rises through the gap of ZnO": {"HSE06": ["+2"], "HISS": ["+2"], "TASK": ["+2"], "r²SCAN": ["+2"]}, "charge_transition_levels": [{"charges": "+2/+1", "eV": {"HSE06": 4.5, "HISS": 5.19, "TASK": 3.85, "r²SCAN": 3.5}, "against ZnO": {"over the conduction edge": ["HSE06", "HISS", "TASK", "r²SCAN"]}, "in_HSE06": {"both_charges_can_be_the_lowest": false, "mass_weighted_distortion_angstrom_root_u": 13.8, "note": "The two charges differ in their bonds, so the distortion and any relaxation energy include that rebonding, which may have a barrier.", "from the edges of ZnO, eV": {"over_valence": 4.5, "under_conduction": -1.97}, "from the edges of amorphous Al₂O₃, eV": {"over_valence": 4.57, "under_conduction": 0.86}, "at the fixed atoms of charge +1": {"vertical_level_eV": 1.31, "relaxation_energy_eV": 3.18}}}, {"charges": "+2/0", "eV": {"HSE06": 3.58, "HISS": 4.28, "TASK": 2.9, "r²SCAN": 2.66}, "against ZnO": {"over the conduction edge": ["HSE06", "HISS", "TASK", "r²SCAN"]}, "in_HSE06": {"both_charges_can_be_the_lowest": true, "mass_weighted_distortion_angstrom_root_u": 17.5, "note": "The two charges differ in their bonds, so the distortion and any relaxation energy include that rebonding, which may have a barrier.", "from the edges of ZnO, eV": {"over_valence": 3.58, "under_conduction": -1.06}, "from the edges of amorphous Al₂O₃, eV": {"over_valence": 3.66, "under_conduction": 1.78}}}, {"charges": "+1/0", "eV": {"HSE06": 2.66, "HISS": 3.36, "TASK": 1.95, "r²SCAN": 1.83}, "against ZnO": {"over the conduction edge": ["HSE06", "r²SCAN"], "in the gap": ["HISS", "TASK"]}, "in_HSE06": {"both_charges_can_be_the_lowest": false, "mass_weighted_distortion_angstrom_root_u": 7.3, "note": "The two charges differ in their bonds, so the distortion and any relaxation energy include that rebonding, which may have a barrier.", "from the edges of ZnO, eV": {"over_valence": 2.66, "under_conduction": -0.14}, "from the edges of amorphous Al₂O₃, eV": {"over_valence": 2.74, "under_conduction": 2.7}, "at the fixed atoms of charge 0": {"vertical_level_eV": 0.87, "relaxation_energy_eV": 1.79}, "eV in a cell of twice the area": 2.59}}], "U = E(q+1) + E(q−1) − 2E(q), in eV, by q": {"+1": {"HSE06": -1.83, "HISS": -1.83, "TASK": -1.9, "r²SCAN": -1.67}}, "charge_states": [{"charge": "+2", "formation_energy_eV": {"HSE06": -1.02, "HISS": -1.95, "r²SCAN": 1.12}, "in_HSE06": {"net_spin_moment_mu_B": 0, "atoms": [{"atom": "Al167", "bonds_angstrom": {"O209": 1.663, "O242": 1.743, "O230": 1.807, "O116": 1.899}, "bond_angles_degrees": [89.5, 102.3, 104.8, 111.3, 117.4, 125.9], "iao_charge": 1.36, "iao_charge_in_the_clean_stack": 1.36}, {"atom": "Al148", "bonds_angstrom": {"O127": 1.794, "O243": 1.813, "O212": 1.813, "O214": 1.825}, "bond_angles_degrees": [83.1, 100.8, 105.1, 114.8, 119.6, 130.2], "iao_charge": 1.37, "iao_charge_in_the_clean_stack": 1.34}, {"atom": "Al140", "bonds_angstrom": {"O243": 1.726, "O123": 1.755, "O234": 1.766, "O220": 1.769}, "bond_angles_degrees": [97.0, 97.5, 103.7, 113.4, 120.8, 126.0], "iao_charge": 1.39, "iao_charge_in_the_clean_stack": 1.33}, {"atom": "O116", "bonds_angstrom": {"Al132": 1.807, "Al164": 1.846, "Al167": 1.899}, "bond_angles_degrees": [92.3, 112.9, 121.4], "iao_charge": -0.87, "iao_charge_in_the_clean_stack": -0.9}, {"atom": "Al173", "bonds_angstrom": {"O210": 1.743, "O201": 1.789, "O211": 1.811, "O181": 1.82}, "bond_angles_degrees": [85.3, 85.6, 104.8, 111.1, 116.1, 154.7], "iao_charge": 1.37, "iao_charge_in_the_clean_stack": 1.34}, {"atom": "Al145", "bonds_angstrom": {"O200": 1.708, "O236": 1.711, "O220": 1.772, "O219": 1.821}, "bond_angles_degrees": [89.1, 98.7, 101.4, 110.8, 114.0, 134.1], "iao_charge": 1.37, "iao_charge_in_the_clean_stack": 1.32}, {"atom": "O212", "bonds_angstrom": {"Al154": 1.794, "Al148": 1.813, "Al170": 1.858}, "bond_angles_degrees": [101.5, 103.9, 122.4], "iao_charge": -0.9, "iao_charge_in_the_clean_stack": -0.92}, {"atom": "O243", "bonds_angstrom": {"Al140": 1.726, "Al148": 1.813, "Al178": 1.822}, "bond_angles_degrees": [91.7, 127.2, 139.7], "iao_charge": -0.9, "iao_charge_in_the_clean_stack": -0.9}], "distances_across_the_defect_angstrom": {"Al148–Al140": 3.32, "Al167–Al148": 4.57, "Al167–Al140": 4.94}, "new_bonds_angstrom": {"O116–Al167": 1.9, "Al132–O230": 1.96, "Al133–O222": 1.99, "Al145–O219": 1.82, "Al148–O212": 1.81, "Al151–O194": 1.9, "Al178–O243": 1.82}, "broken_bonds_angstrom": {"O116–Al173": 2.6, "Al145–O212": 3.5, "Al145–O243": 3.83, "Al164–O209": 3.34, "Al178–O222": 3.03}, "largest_move_of_a_host_atom_angstrom": {"within 5 Å": 1.32, "beyond": 1.5}, "included_correction_for_periodic_images_eV": 0.44, "near_atoms_angstrom": {"O209": [0.55, 1.33, -0.35], "O243": [0.0, -1.22, -1.21], "Al178": [1.14, 0.19, -1.44], "Al167": [0.64, 2.22, 1.05], "Al148": [-1.3, -0.39, -2.17], "Al140": [0.2, -2.56, -0.14], "O123": [-0.91, -2.53, 1.22], "O214": [0.12, 0.48, -2.93], "O221": [-2.63, -1.33, -0.54], "O242": [1.01, 1.36, 2.53], "O234": [1.94, -2.38, 0.1], "O127": [-2.35, 1.0, -1.73], "O198": [2.9, 0.01, -1.42], "O230": [-1.0, 2.97, 1.13], "Al155": [-2.2, 2.47, -0.51], "O186": [-3.19, 1.24, 0.47], "Al144": [-2.64, -2.05, 1.09], "O212": [-2.13, -1.72, -3.08], "O116": [1.37, 3.89, 0.52], "O219": [-0.95, 3.91, -1.17], "O220": [0.01, -4.26, -0.57], "Al170": [-3.3, -2.45, -1.84], "Al132": [-0.26, 4.65, 0.42], "O211": [1.48, -3.94, 2.25], "Al164": [2.34, 4.06, -1.04], "O200": [-2.59, -4.06, -1.24], "O181": [3.26, 3.43, 2.25], "Al145": [-1.16, -4.82, -1.78], "Al154": [-3.22, -1.39, -4.47], "O210": [3.75, -4.21, 1.46], "O236": [-0.41, -5.0, -3.31], "Al173": [2.7, 5.15, 2.36], "O201": [3.05, 5.0, 4.11]}}, "higher_forms_without_the_electronic_search": {"HSE06": [{"eV_higher": 0.14, "net_spin_moment_mu_B": 0, "new_bonds_angstrom": {"O116–Al167": 1.89, "Al132–O230": 2.03, "Al148–O212": 1.88}, "broken_bonds_angstrom": {"O116–Al173": 2.67, "Al145–O212": 2.55, "Al164–O209": 3.47}}], "r²SCAN": [{"eV_higher": 0.14, "net_spin_moment_mu_B": 0, "new_bonds_angstrom": {"O116–Al167": 1.89, "Al132–O230": 2.04, "Al148–O212": 1.88}, "broken_bonds_angstrom": {"O116–Al173": 2.65, "Al145–O212": 2.56, "Al164–O209": 3.45}}, {"eV_higher": 0.46, "net_spin_moment_mu_B": 0, "new_bonds_angstrom": {"O116–Al167": 1.97, "O128–Al177": 1.89, "Al132–O230": 2.08, "Al148–O212": 1.93, "Al178–O191": 1.88}, "broken_bonds_angstrom": {"Al145–O212": 2.43, "Al164–O209": 3.22, "Al177–O191": 3.49, "Al178–O214": 2.99}}]}}, {"charge": "+1", "formation_energy_eV": {"HSE06": 3.48, "HISS": 3.24, "r²SCAN": 4.62}, "in_HSE06": {"net_spin_moment_mu_B": 1, "atoms": [{"atom": "Al167", "bonds_angstrom": {"O209": 1.737, "O242": 1.751, "O230": 1.797}, "bond_angles_degrees": [107.1, 110.9, 121.3], "iao_charge": 1.04, "iao_charge_in_the_clean_stack": 1.36}, {"atom": "Al148", "bonds_angstrom": {"O243": 1.818, "O127": 1.84, "O214": 1.861, "O212": 1.926, "O221": 2.142}, "iao_charge": 1.29, "iao_charge_in_the_clean_stack": 1.34}, {"atom": "Al140", "bonds_angstrom": {"O234": 1.741, "O243": 1.744, "O123": 1.751, "O220": 1.768}, "bond_angles_degrees": [90.4, 98.5, 107.9, 109.8, 109.9, 132.0], "iao_charge": 1.34, "iao_charge_in_the_clean_stack": 1.33}, {"atom": "Al145", "bonds_angstrom": {"O236": 1.74, "O200": 1.765, "O220": 1.785, "O243": 1.823}, "bond_angles_degrees": [87.3, 98.0, 101.8, 112.8, 116.9, 127.3], "iao_charge": 1.36, "iao_charge_in_the_clean_stack": 1.32}, {"atom": "O212", "bonds_angstrom": {"Al154": 1.788, "Al170": 1.884, "Al148": 1.926}, "bond_angles_degrees": [98.9, 101.7, 126.8], "iao_charge": -0.89, "iao_charge_in_the_clean_stack": -0.92}], "distances_across_the_defect_angstrom": {"Al148–Al140": 3.31, "Al167–Al148": 3.83, "Al167–Al140": 4.23}, "new_bonds_angstrom": {"Al132–O230": 2.17, "Al148–O212": 1.93}, "broken_bonds_angstrom": {"Al145–O212": 2.49}, "largest_move_of_a_host_atom_angstrom": {"within 5 Å": 0.65, "beyond": 0.16}, "hirshfeld_spins": {"Al167": 0.42, "Al148": 0.08, "O209": 0.07}, "hyperfine_couplings_MHz": [{"atom": "Al167", "isotope": "Al-27", "isotropic": 530.9, "principal_values": [501.7, 502.5, 588.7]}, {"atom": "O209", "isotope": "O-17", "isotropic": -55.8, "principal_values": [-78.6, -44.9, -43.7]}, {"atom": "Al148", "isotope": "Al-27", "isotropic": 12.0, "principal_values": [10.0, 10.0, 16.2]}, {"atom": "Al178", "isotope": "Al-27", "isotropic": -6.6, "principal_values": [-7.4, -7.0, -5.4]}], "localised_orbitals": [{"eV": 2.15, "spin": "up", "filling": 1.0, "share_on_the_near_atoms": 0.92, "largest_shares": {"Al167": 0.45, "O209": 0.09}}, {"eV": 4.39, "spin": "down", "filling": 0.0, "share_on_the_near_atoms": 0.66, "largest_shares": {"Al167": 0.25, "O209": 0.05, "Al148": 0.05, "O242": 0.04}}], "included_correction_for_periodic_images_eV": 0.1, "near_atoms_angstrom": {"Al167": [0.33, 1.57, 0.91], "Al148": [-1.2, -0.46, -1.95], "O243": [-0.26, -1.93, -1.43], "O209": [1.41, 2.05, -0.37], "Al140": [0.34, -2.57, 0.07], "Al178": [1.67, 1.03, -1.73], "O214": [0.24, 0.45, -2.7], "O242": [0.93, 1.13, 2.49], "O221": [-2.6, -1.2, -0.51], "O123": [-0.91, -2.51, 1.29], "O127": [-2.28, 1.02, -1.75], "O234": [2.05, -2.26, 0.14], "O230": [-0.96, 2.8, 1.15], "Al155": [-2.15, 2.5, -0.49], "O198": [3.09, 0.0, -1.35], "O186": [-3.23, 1.32, 0.42], "Al144": [-2.64, -2.06, 1.07], "O212": [-2.13, -1.75, -3.04], "Al145": [-0.91, -3.57, -1.87], "O220": [0.06, -4.22, -0.51], "Al170": [-3.37, -2.37, -1.76], "O200": [-2.51, -3.88, -1.19], "O236": [-0.4, -4.59, -3.18], "Al154": [-3.2, -1.41, -4.43]}}, "change of HSE06's formation energy in a cell of twice the area, eV": 0.08, "higher_forms_without_the_electronic_search": {"HSE06": [{"eV_higher": 0.08, "net_spin_moment_mu_B": 1}], "r²SCAN": [{"eV_higher": 0.09, "net_spin_moment_mu_B": 1}]}}, {"charge": "0", "formation_energy_eV": {"HSE06": 6.14, "HISS": 6.6, "r²SCAN": 6.45}, "in_HSE06": {"net_spin_moment_mu_B": 0, "atoms": [{"atom": "Al167", "bonds_angstrom": {"O242": 1.796, "O230": 1.813, "O209": 1.816, "Al148": 2.801}, "bond_angles_degrees": [94.0, 100.3, 101.1, 112.4, 113.7, 135.1], "iao_charge": 0.93, "iao_charge_in_the_clean_stack": 1.36}, {"atom": "Al148", "bonds_angstrom": {"O243": 1.815, "O127": 1.819, "O214": 1.844, "Al167": 2.801}, "bond_angles_degrees": [94.9, 97.0, 98.5, 99.6, 116.7, 139.4], "iao_charge": 0.98, "iao_charge_in_the_clean_stack": 1.34}, {"atom": "Al140", "bonds_angstrom": {"O243": 1.735, "O234": 1.751, "O220": 1.753, "O123": 1.764}, "bond_angles_degrees": [91.2, 98.0, 105.3, 113.5, 113.5, 126.4], "iao_charge": 1.33, "iao_charge_in_the_clean_stack": 1.33}], "distances_across_the_defect_angstrom": {"Al167–Al148": 2.8, "Al148–Al140": 2.99, "Al167–Al140": 3.98}, "new_bonds_angstrom": {"Al148–Al167": 2.8}, "largest_move_of_a_host_atom_angstrom": {"within 5 Å": 0.39, "beyond": 0.09}, "localised_orbitals": [{"eV": 1.61, "spin": "both", "filling": 1.0, "share_on_the_near_atoms": 0.93, "largest_shares": {"Al167": 0.3, "Al148": 0.26, "O209": 0.07, "O127": 0.06}}], "included_correction_for_periodic_images_eV": 0.0, "near_atoms_angstrom": {"Al148": [-0.81, 0.05, -1.37], "Al167": [0.31, 1.5, 0.75], "O243": [-0.34, -1.69, -1.51], "Al140": [0.28, -2.4, -0.05], "O214": [0.35, 0.71, -2.64], "Al178": [1.79, 1.23, -1.7], "O209": [1.62, 2.23, -0.28], "O242": [0.89, 1.1, 2.4], "O123": [-0.91, -2.46, 1.25], "O221": [-2.68, -1.19, -0.47], "O234": [2.01, -2.23, 0.13], "O127": [-2.25, 1.12, -1.69], "O230": [-1.03, 2.64, 1.14], "Al155": [-2.16, 2.54, -0.39], "O198": [3.12, 0.07, -1.35], "Al144": [-2.68, -2.13, 1.04], "O186": [-3.3, 1.34, 0.43], "O220": [0.03, -4.01, -0.68]}}, "change of HSE06's formation energy in a cell of twice the area, eV": 0.02, "higher_forms_without_the_electronic_search": {"r²SCAN": [{"eV_higher": 0.35, "net_spin_moment_mu_B": 0, "new_bonds_angstrom": {"Al140–Al167": 2.78, "Al148–O212": 1.87}, "broken_bonds_angstrom": {"Al140–O220": 2.88, "Al145–O212": 2.72}}]}}], "to_add_to_HSE06's_formation_energies_eV": {"with O from amorphous Al₂O₃ that is in equilibrium with the element Al": -5.0}, "agreement_of_the_functionals": {"formation_energies_of_one_sign": "2 of 3"}, "run_times": ["r²SCAN relaxation in our DFT code (253 atoms): 73 s on 16 vCPUs (AMD EPYC).", "search of the defect's forms with the learned potential PET-MAD, 2 runs (252 atoms): 350 to 420 s each on 16 vCPUs (AMD EPYC).", "r²SCAN single point with a search for lower states in our DFT code (253 atoms): 106 s on 16 vCPUs (AMD EPYC).", "r²SCAN rough single points on the proposed forms in our DFT code, 3 runs (252 atoms): 23 to 286 s each on 16 vCPUs (Intel Xeon).", "r²SCAN relaxation in our DFT code, 23 runs (252 to 253 atoms): 11 to 21 s each on one H100.", "relaxations with a learned potential, and not DFT, 6 runs (252 atoms): 9 to 22 s each on one shared H100.", "r²SCAN single point with a search for lower states in our DFT code, 4 runs (252 atoms): 11 to 15 s each on one H100.", "HSE06 relaxation in our DFT code (253 atoms): 286 s on 16 vCPUs (AMD EPYC).", "HSE06 single point with a search for lower states in our DFT code (253 atoms): 45 s on one H200.", "HSE06 relaxation in our DFT code, 8 runs (252 to 505 atoms): 14 to 81 s each on one H100.", "HSE06 single point with a search for lower states in our DFT code, 5 runs (252 atoms): 32 to 53 s each on one H100.", "HISS single point with a search for lower states in our DFT code, 3 runs (252 atoms): 46 to 58 s each on one H100.", "HISS single point with a search for lower states in our DFT code (253 atoms): 56 s on one H200.", "TASK single point with a search for lower states in our DFT code, 3 runs (252 atoms): 11 to 13 s each on one H100.", "TASK single point with a search for lower states in our DFT code (253 atoms): 144 s on 16 vCPUs (AMD EPYC).", "HSE06 relaxation in our DFT code (506 atoms): 1,159 s on 60 vCPUs (Intel Xeon)."]}